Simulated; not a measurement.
{"material": "amorphous Zr₀.₉Ga₀.₁O₁.₉₅ on GaP", "family": "amorphous insulators on silicon, germanium and other cubic channels", "design": {"channel": "GaP", "host": "Zr", "guest": "Ga", "share": 0.1, "nitrogen": 0}, "what": "one cell of amorphous Zr₀.₉Ga₀.₁O₁.₉₅", "formula": "Ga4Zr31O68", "method": "Quenched from the melt with the learned potential PET-MAD, which also gave the vibrations, and relaxed with its cell in r²SCAN (our DFT code). The gap with vibrations is from one snapshot, so its difference from the gap at rest is noisy. A gap is at Γ. It passes over one filled level for every 20 anions, and up to as many empty ones that are spread over fewer than ten atoms. The optical permittivity is from r²SCAN in VASP.", "check_against_measurements": {"summary": "This method failed its check, against internal photoemission from one group on 12 channels and photoemission from seven groups on silicon. Between channels, a change in the insulator's conduction edge over the channel's valence edge was 0.68 eV off (root mean square), where 0.5 was allowed and predicting no change gives 0.70. A change of insulator was 0.69 eV off for electrons, against 0.64, and 0.87 for holes, against 0.92. Without silica, both were about twice as far off as predicting no change. Against internal photoemission, the conduction edges of insulators other than silica lay 0.5 eV too low on silicon, on average, and 0.5 eV too high on germanium. Barriers for holes were 0.7 eV too high on average, and Al₂O₃'s and HfO₂'s on silicon 0.9 to 2.3 eV too high. Nine of the alloy channels weren't compared, SiGe among them. The channel's gap, which the barrier for electrons subtracts, is unchecked, as are the density, the permittivity and the bonds.", "properties": {}}, "caveats": ["By our own rule, a cell is partly crystallised if its cations' strongest Bragg peak is over half a perfect crystal's. Glassy ones have 0.15 to 0.4 of it, and some lie between.", "The hybrid's gaps of these glasses can miss those of real films by about 2 eV either way. Silica's is 9.9 eV against a measured 8.9 (Afanas'ev and Stesmans, 2000)."], "quench_ps": 14.1, "partly_crystallised": false, "density_g_cm3": 5.086, "optical_permittivity_zz": 4.183, "gap_ev": {"r2scan": 4.284, "hse06": 5.386, "dielectric_dependent_pbe0": 6.05, "dielectric_dependent_pbe0_with_vibrations": 5.753}, "cations": {"Ga": {"anions_around": 4.25, "median_bond_angstrom": 1.893}, "Zr": {"anions_around": 6.613, "median_bond_angstrom": 2.125}}, "largest_force_left_ev_angstrom": 0.019, "structure_from_learned_potential": {"lattice_angstrom": [[11.117, 0.0, 0.0], [0.0, 11.117, 0.0], [0.0, 0.0, 11.117]], "sites_fractional": [["O", 0.7619, 0.3536, 0.2189], ["O", 0.995, 0.4239, 0.2336], ["O", 0.8638, 0.5328, 0.4287], ["Zr", 0.0035, 0.023, 0.2809], ["O", 0.8039, 0.1456, 0.0491], ["O", 0.0157, 0.8378, 0.2797], ["Zr", 0.2061, 0.3783, 0.5346], ["O", 0.2155, 0.4288, 0.3723], ["O", 0.025, 0.6181, 0.1193], ["Zr", 0.185, 0.8043, 0.357], ["O", 0.2581, 0.0839, 0.6946], ["O", 0.3739, 0.6537, 0.6051], ["O", 0.7947, 0.1975, 0.6981], ["Ga", 0.6932, 0.9584, 0.7592], ["O", 0.441, 0.0212, 0.5941], ["Zr", 0.7654, 0.6027, 0.5677], ["O", 0.829, 0.8669, 0.8264], ["Zr", 0.4715, 0.8224, 0.5964], ["O", 0.0914, 0.8058, 0.5473], ["Zr", 0.4473, 0.9916, 0.1829], ["Zr", 0.3696, 0.9835, 0.8196], ["O", 0.0789, 0.743, 0.7801], ["Zr", 0.7512, 0.9163, 0.4219], ["O", 0.7003, 0.069, 0.8808], ["O", 0.9892, 0.3063, 0.7815], ["Zr", 0.9915, 0.4856, 0.752], ["O", 0.8013, 0.5978, 0.2151], ["O", 0.1188, 0.5274, 0.627], ["O", 0.0738, 0.2467, 0.5571], ["O", 0.0882, 0.6412, 0.3645], ["Zr", 0.4965, 0.5347, 0.6671], ["O", 0.824, 0.4544, 0.6723], ["Zr", 0.4131, 0.2424, 0.6658], ["O", 0.5091, 0.6084, 0.0776], ["Zr", 0.1242, 0.1575, 0.8014], ["O", 0.9212, 0.585, 0.911], ["O", 0.8651, 0.6769, 0.705], ["Zr", 0.7714, 0.6844, 0.8688], ["Ga", 0.8692, 0.3842, 0.3451], ["O", 0.6069, 0.697, 0.5995], ["Ga", 0.5372, 0.0723, 0.4551], ["Zr", 0.6927, 0.3229, 0.6036], ["Zr", 0.5592, 0.4726, 0.9412], ["Zr", 0.8381, 0.2274, 0.8821], ["O", 0.2522, 0.5764, 0.057], ["Zr", 0.8631, 0.9654, 0.0017], ["O", 0.5149, 0.8252, 0.1741], ["O", 0.9098, 0.0235, 0.4424], ["Zr", 0.1057, 0.6776, 0.9599], ["Zr", 0.2695, 0.3975, 0.9384], ["Zr", 0.8816, 0.497, 0.0857], ["Zr", 0.1662, 0.5253, 0.2299], ["O", 0.2585, 0.3025, 0.7695], ["O", 0.5621, 0.2132, 0.5408], ["O", 0.2512, 0.792, 0.9772], ["O", 0.9329, 0.3401, 0.0103], ["O", 0.5447, 0.8867, 0.7642], ["O", 0.631, 0.5868, 0.8048], ["O", 0.4444, 0.328, 0.991], ["O", 0.7761, 0.9505, 0.6152], ["O", 0.289, 0.6755, 0.2646], ["O", 0.6772, 0.319, 0.9376], ["O", 0.6279, 0.4805, 0.537], ["O", 0.1553, 0.248, 0.9577], ["O", 0.4068, 0.513, 0.8464], ["O", 0.2039, 0.3706, 0.1298], ["Zr", 0.9257, 0.1515, 0.5721], ["O", 0.4345, 0.0153, 0.0004], ["O", 0.0127, 0.0245, 0.6785], ["O", 0.5752, 0.1293, 0.1472], ["O", 0.8434, 0.9855, 0.1926], ["O", 0.3152, 0.8466, 0.48], ["O", 0.8243, 0.2824, 0.4706], ["O", 0.1032, 0.0778, 0.1337], ["O", 0.156, 0.9951, 0.3825], ["O", 0.3165, 0.8381, 0.7235], ["O", 0.4678, 0.1407, 0.8107], ["O", 0.9439, 0.1986, 0.2621], ["O", 0.5565, 0.3577, 0.7304], ["O", 0.6801, 0.0796, 0.3624], ["O", 0.7418, 0.8014, 0.0205], ["Zr", 0.6634, 0.704, 0.1465], ["Zr", 0.276, 0.0427, 0.5088], ["O", 0.2784, 0.8995, 0.1762], ["O", 0.7399, 0.7882, 0.2948], ["O", 0.7189, 0.5634, 0.0138], ["O", 0.5781, 0.8993, 0.4635], ["Zr", 0.7541, 0.1705, 0.2174], ["O", 0.0186, 0.8629, 0.0146], ["Zr", 0.5567, 0.1749, 0.9678], ["Zr", 0.361, 0.7194, 0.1067], ["Zr", 0.9422, 0.8516, 0.6567], ["Ga", 0.1675, 0.944, 0.0433], ["O", 0.2086, 0.0208, 0.9027], ["O", 0.3085, 0.2192, 0.5099], ["O", 0.3737, 0.4168, 0.5984], ["O", 0.9612, 0.0917, 0.9008], ["Zr", 0.0622, 0.2615, 0.1174], ["O", 0.1344, 0.5122, 0.8743], ["O", 0.8584, 0.7655, 0.4921], ["Zr", 0.9147, 0.6873, 0.3268], ["Zr", 0.2029, 0.7133, 0.6503], ["O", 0.4072, 0.0566, 0.3502]]}, "structure_after_r2scan": {"lattice_angstrom": [[11.015, -0.395, 0.035], [-0.395, 10.972, -0.126], [0.035, -0.126, 11.349]], "sites_fractional": [["O", 0.77, 0.3474, 0.2309], ["O", 0.9956, 0.4306, 0.236], ["O", 0.8582, 0.5399, 0.435], ["Zr", 0.0019, 0.0295, 0.3088], ["O", 0.847, 0.1378, 0.0652], ["O", 0.016, 0.8433, 0.2739], ["Zr", 0.2146, 0.3698, 0.5118], ["O", 0.2453, 0.4439, 0.3627], ["O", 0.048, 0.6131, 0.1051], ["Zr", 0.1965, 0.8159, 0.3252], ["O", 0.2651, 0.0755, 0.7249], ["O", 0.3672, 0.6504, 0.6134], ["O", 0.7844, 0.2054, 0.7075], ["Ga", 0.682, 0.9634, 0.769], ["O", 0.4112, 0.0169, 0.5738], ["Zr", 0.7618, 0.6112, 0.5792], ["O", 0.8241, 0.8828, 0.8256], ["Zr", 0.4648, 0.8231, 0.5929], ["O", 0.0806, 0.8373, 0.5703], ["Zr", 0.4623, 0.9989, 0.176], ["Zr", 0.357, 0.9617, 0.835], ["O", 0.1052, 0.6788, 0.7673], ["Zr", 0.7354, 0.9244, 0.4122], ["O", 0.698, 0.0753, 0.8925], ["O", 0.9993, 0.2912, 0.758], ["Zr", 0.01, 0.4857, 0.7451], ["O", 0.8186, 0.6095, 0.208], ["O", 0.1268, 0.5117, 0.6064], ["O", 0.0422, 0.2932, 0.5025], ["O", 0.0946, 0.6542, 0.3637], ["Zr", 0.4891, 0.5355, 0.6767], ["O", 0.8356, 0.4642, 0.6755], ["Zr", 0.3969, 0.2225, 0.6698], ["O", 0.5209, 0.6066, 0.0712], ["Zr", 0.1287, 0.1541, 0.8142], ["O", 0.9346, 0.5858, 0.9035], ["O", 0.8727, 0.7055, 0.7012], ["Zr", 0.7946, 0.6916, 0.8691], ["Ga", 0.8761, 0.3841, 0.3582], ["O", 0.601, 0.7021, 0.6013], ["Ga", 0.511, 0.0756, 0.4483], ["Zr", 0.6829, 0.3233, 0.6165], ["Zr", 0.5741, 0.4708, 0.929], ["Zr", 0.8393, 0.2226, 0.8855], ["O", 0.2659, 0.5685, 0.0479], ["Zr", 0.8901, 0.9628, 0.0042], ["O", 0.5281, 0.8311, 0.1583], ["O", 0.9083, 0.0259, 0.4693], ["Zr", 0.1298, 0.6631, 0.9451], ["Zr", 0.2733, 0.3907, 0.9524], ["Zr", 0.8929, 0.5046, 0.0817], ["Zr", 0.1751, 0.5252, 0.2271], ["O", 0.27, 0.2941, 0.7928], ["O", 0.5456, 0.2137, 0.5485], ["O", 0.2876, 0.7871, 0.9501], ["O", 0.9381, 0.3464, 0.0032], ["O", 0.5273, 0.8864, 0.7625], ["O", 0.6513, 0.595, 0.7982], ["O", 0.4507, 0.3305, 0.9918], ["O", 0.7516, 0.962, 0.6195], ["O", 0.2991, 0.6833, 0.245], ["O", 0.6896, 0.318, 0.9407], ["O", 0.6248, 0.4795, 0.5547], ["O", 0.1479, 0.2368, 0.9725], ["O", 0.4184, 0.5204, 0.8502], ["O", 0.1983, 0.3658, 0.136], ["Zr", 0.9263, 0.1855, 0.5838], ["O", 0.425, 0.0264, 0.004], ["O", 0.0361, 0.0531, 0.6602], ["O", 0.5967, 0.1297, 0.1295], ["O", 0.8264, 0.9857, 0.2464], ["O", 0.2925, 0.8205, 0.4757], ["O", 0.8067, 0.2842, 0.4797], ["O", 0.0613, 0.0568, 0.129], ["O", 0.1625, 0.9979, 0.3891], ["O", 0.2918, 0.8495, 0.6967], ["O", 0.4721, 0.1218, 0.8048], ["O", 0.9532, 0.2026, 0.279], ["O", 0.5546, 0.3605, 0.7488], ["O", 0.6622, 0.0875, 0.3646], ["O", 0.7635, 0.8083, 0.0251], ["Zr", 0.6736, 0.7052, 0.1447], ["Zr", 0.2225, 0.9929, 0.5611], ["O", 0.2746, 0.8987, 0.1644], ["O", 0.7236, 0.7724, 0.3075], ["O", 0.7317, 0.5671, 0.0101], ["O", 0.5577, 0.8986, 0.4534], ["Zr", 0.755, 0.1652, 0.2241], ["O", 0.0282, 0.8424, 0.9989], ["Zr", 0.549, 0.1776, 0.9583], ["Zr", 0.3798, 0.7174, 0.0883], ["Zr", 0.918, 0.885, 0.6411], ["Ga", 0.162, 0.9454, 0.0543], ["O", 0.1988, 0.0118, 0.9138], ["O", 0.2607, 0.1929, 0.5403], ["O", 0.3743, 0.4018, 0.6027], ["O", 0.9563, 0.0823, 0.882], ["Zr", 0.0414, 0.2573, 0.1202], ["O", 0.1359, 0.4835, 0.8802], ["O", 0.846, 0.7796, 0.4923], ["Zr", 0.912, 0.6946, 0.3395], ["Zr", 0.1912, 0.699, 0.6129], ["O", 0.4112, 0.073, 0.3203]]}, "run_times": ["r²SCAN and HSE06 on the channel's crystal in our DFT code (8 atoms): 15 s on 16 vCPUs (AMD EPYC).", "melt, quench and vibrations of the glass with PET-MAD, 6 runs (103 atoms): 2,707 to 3,228 s each on 4 vCPUs (AMD EPYC).", "r²SCAN relaxation of the glass in our DFT code, 6 runs (103 atoms): 132 to 308 s each on 16 vCPUs (AMD EPYC).", "levels of the glass in our DFT code, once with HSE06 and twice with dielectric-dependent PBE0, 6 runs (103 atoms): 269 to 403 s each on 16 vCPUs (AMD EPYC, Intel Xeon).", "melt and quench of the insulator on the channel with PET-MAD, 10 runs (218 atoms): 753 to 1,411 s each on 16 vCPUs (AMD EPYC, Intel Xeon).", "r²SCAN relaxation of the stack in our DFT code, 10 runs (218 atoms): 116 to 218 s each on 16 vCPUs (AMD EPYC)."]}